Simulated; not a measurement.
{"formula": "MgCr2O7", "space_group": "P2_1", "property": "band gap under pressure", "method": {"name": "r²SCAN, from cells of slightly less and more volume with the shape and atoms relaxed, at 0 K", "program": "dft", "known_error": "In our tests of r²SCAN on nine mostly stiff crystals without moments, the gap's dE/d ln V was on average 1.0 eV from the measured one and its dE/dP 7 meV per GPa, though a soft crystal's error per GPa can be many times that."}, "notes": ["The remaining notes are on the crystal's structure and ground state.", "In a chromate or an alkali metal's vanadate, the gap in r²SCAN can be too wide, as four were by 15 to 23% in our tests."], "caution": "Some of these results are doubtful; see the notes after them.", "structure": {"cell": {"a": 6.669, "b": 6.744, "c": 6.56, "beta": 103.74}, "sites": [["Mg", "2a", 0.03, 0, 0.1471], ["Cr", "2a", 0.0828, 0.5017, 0.348], ["Cr", "2a", 0.4384, 0.5817, 0.7591], ["O", "2a", 0.0316, 0.6904, 0.1894], ["O", "2a", 0.0477, 0.3064, 0.1996], ["O", "2a", 0.0592, -0.0009, 0.4865], ["O", "2a", 0.2784, 0.498, 0.8899], ["O", "2a", 0.3334, 0.5097, 0.4933], ["O", "2a", 0.3317, 0.9881, 0.1596], ["O", "2a", 0.4433, 0.8135, 0.7668]], "relaxed_in": "r²SCAN", "starting_structure": "a calculated one from the Alexandria database"}, "values": {"gap_slope_with_pressure_meV_per_GPa": -30.5, "gap_slope_with_log_volume_eV": 1.18, "least_direct_gap_slope_with_log_volume_eV": null, "hydrostatic_bulk_modulus_GPa": 38.9}, "ground_state": {"method": "r²SCAN", "program": "dft", "energy_above_hull_meV_per_atom": 54, "band_gap_eV": 2.51, "magnetic_order": "none"}, "notes_on_the_results": {"notes": ["With 2% less and more volume (steps of 0.02 in ln V), and the shape and atoms relaxed, the pressure changes by +0.87 and −0.68 GPa, which is a bulk modulus of 38.9 GPa. Each 1% of volume changes a by 0.18%, b by 0.29% and c by 0.54%, and the angles too.", "The r²SCAN gap changes by −28 meV when squeezed and by +20 meV when stretched, so dE/d ln V is 1.18 eV and dE/dP is −30.5 meV per GPa.", "The least direct gap changes by −26 meV when squeezed and by +18 meV when stretched. Those make no single slope. The squeezed side alone gives a dE/d ln V of 1.30 eV and the stretched side 0.89, and neither counts as a result.", "A small strain leads to a lower energy, so the structure may be unstable, and these results are for it with its symmetry kept.", "The remaining notes are on the crystal's structure and ground state.", "The crystal's relaxation moved far from the starting structure.", "The crystal lies 54 meV per atom above another structure of this formula, one from our own calculations in space group R-3."]}, "run_times": {"this_property": ["r²SCAN relaxation in a fixed cell, 9 runs (20 atoms, 144 k-points): from 22 s (1 step) to 55 s (7 steps) on 16 vCPUs (AMD EPYC), summing to 6.1 min.", "r²SCAN single point with band energies, 3 runs (20 atoms, 36 k-points, bands at 60 k-points): 13 to 16 s each on 16 vCPUs (AMD EPYC), summing to 42 s.", "Together these used 1.8 vCPU-hours."]}}